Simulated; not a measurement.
{"title": "A matched pair for the selective deposition of Co: Co(CO)₃(NO), with aniline as the inhibitor, on TiN(100) and on Si₃N₄", "precursor": "Co(CO)₃(NO) [tricarbonyl(nitrosyl)cobalt]", "inhibitor": "aniline", "co-reactant": "H₂ [hydrogen]", "series": ["Selective deposition: each precursor, after aniline, on two surfaces. The first is bare TiN(100), and the second is amorphous Si₃N₄ with 4.3 NH₂ and 4.3 NH per nm²"], "method": "Plane-wave PAW DFT, on periodic slabs. Learned potentials quenched any glass and proposed the poses and paths, and r²SCAN+rVV10 refined the lowest, so it gives the structures, bond lengths and charges. The other functionals' energies are single points on those structures, with hybrids only where the slab has a gap. A lower pose or path may exist, and only a few sorts of first reaction were searched. On a layer those were up to three sorts at what is left of the surface, and one attack on the inhibitor.", "known_errors": "Such calculations failed our test of whether they predict a measured selectivity. A kinetic rule, which we fixed beforehand, turned their energies into a call of growth on one surface, on the other, or with no selectivity. It was right for 22 of 50 published cases (44%), where always saying “no selectivity” is right for 25. Of the 25 selective cases it got 6 and had 3 backwards, and it called 9 of the other 25 selective. Where all the functionals agreed it was right for 19 of 38. On 24 further cases it got 11, as does that same guess. This tests the slabs, the energies and that rule together, and says nothing of any one energy's accuracy. The simpler comparisons of rates that are given here weren't tested themselves, and neither they nor the methods' agreement should be read as a forecast of whether or where a film grows. Each surface is one small, ideal patch, which is taken to stay as it is. A rate is that of the most reactive site that was found, however scarce, so a face with few such sites can seem as reactive as one with many. Steps, grain boundaries, dirt, later reactions, the precursor's decomposition in the gas and the growth of nuclei are left out, so a ratio of first steps' rates isn't a film's selectivity. This method's transition states missed our check against measurements: r²SCAN+rVV10 put 18 of 19, mostly of small molecules on silicon and metals, lower against the gas than experiments do, and was off by 0.38 eV on average (76% of their mean size, or 3.7 decades in a rate at 250 °C), and rev-vdW-DF2 by 0.30 eV (59%). A second check judged r²SCAN+rVV10's mean errors by pass marks that we fixed beforehand. Its measurements are mostly of small molecules, and its desorptions mostly of weakly bound ones, near 200 K. The 55 free-energy barriers to desorption from metals were 22% off, mostly too high, which passes, but is no better than guessing one value for all (rev-vdW-DF2 was 30% off, mostly too low, and misses). Without Au and Ag r²SCAN+rVV10's error is 32%, which would miss. The 31 on bare oxides and graphite were 18% off, which passes (rev-vdW-DF2 was 29% off, and misses). The 20 prefactors of desorption were 1.5 decades off, mostly too high, which only just passes, but is no better than guessing one value for all. The 16 free-energy barriers to a first reaction on metals were 26% off, mostly too low, which misses (rev-vdW-DF2 was 26% off, mostly too low, and misses). The 14 free-energy barriers to a layer's decomposition on metals were 51% off, mostly too high, which misses, and is no better than guessing one value for all (rev-vdW-DF2 was 50% off, and misses). The worst was four times too high, in a perfect layer that left its fragments no free site, and 3 more layers gave no value. The 10 chances that a precursor reacts at a collision were 4.2 decades off, too high in 8, which misses, and is no better than guessing one value for all (rev-vdW-DF2 was 4.0 decades off, too high in 8, and misses). About half of those references are our estimates from the dose that saturates a face, whereas the calculation is for its best site. The 12 chances that H₂ or CH₄ reacts at a collision with a metal were 1.6 decades off, too high in 12, which passes (rev-vdW-DF2 was 1.0 decades off, too high in 10, and passes). The 43 full layers' densities were 27% off, which misses. On metals the outcome was right for 42 of 43 molecules that react on heating, and 18 of 27 that leave whole, which misses. Another 5 of its slowest cases hadn't ended. No rate was checked for a precursor of Mo, Ru or Hf, on a native oxide, or for any precursor on a layer. The Si₃N₄ slab isn't in its lowest form. The values here count from the slab as it was prepared, unless they say otherwise.", "definitions": "Energies are electronic ones, in eV, with no zero-point term. A binding energy, a top and a reaction energy count from the surface and the molecule apart, and are negative where they lie lower. A reaction's top is its highest saddle, or what stands in for one, and its products may lie higher still. Its barrier is that top above the whole molecule's bound state, as it's given. No barrier was searched between that state and the gas or a path's start, so the desorption barrier is taken as the binding's size. A reaction's values are those of the site where its path was followed, and its product may lie lower at another. A table of the fastest reaction's rates takes each method's own fastest at each temperature. But on a layer each reaction's way in from the gas was followed too, and gives the top where it's the harder step. A layer's loss counts from the intact layer, with any co-reactant apart. It's that of one of the better-held molecules, so a weaker one may go sooner, and the last ones later. A method that has no value for it is given r²SCAN+rVV10's in the fates. Those and the uptakes are a freshly dosed layer's, before any co-reactant. A star marks what is bound to the surface, and ·H a molecule or ligand that has taken up a hydrogen.", "rates": {"about": "Rates are by transition-state theory, from each named method's energies on r²SCAN+rVV10's structures, with a value for each temperature. The spread is the range of the methods' logarithms. rev-vdW-DF2 and optB88-vdW are close kin, so their agreement shows little. Gases are ideal, with their translation, rigid rotation, symmetry number and spin. Calculated vibrations are r²SCAN+rVV10's harmonic ones, of the whole molecule and of the surface's light atoms that it engages. A small imaginary one counts as real, and any under 50 cm⁻¹ is raised to that. Vibrations from the clean face are r²SCAN+rVV10's harmonic ones for the same sort of state without the inhibitor, so they leave out any entropy that crowding takes. Estimated vibrations come from a rule of ours, which turns a gas's rigid motions into soft vibrations and is fitted to calculated ones, so their prefactors are only typical ones. On 919 calculated states, most of them outside that fit, it misses the free energy's thermal part by 12% on average (about 13-fold in a rate at 280 °C), and by far more with bulky ligands, so it's shifted to match a like calculated state where there is one. Every site is taken to cover 0.2 nm², to match the calculated one, to ignore its neighbours and to trap each molecule that strikes it while it's empty. Desorption follows from that by detailed balance. “At once” marks a constant over kT/h, about 10¹³ s⁻¹, where this theory fails and no spread is given. A reaction's rate is how fast an unreacted site is converted for good, if that were its only reaction. A product can fall back until its by-product leaves, or until a further step uses it up, which is assumed to take a second. Only the time that a site spends unreacted is counted, so a rate can exceed that step's. A layer's group that leaves as a molecule counts as lost only once it's in the gas. An H atom that splits off an arriving molecule on a metal is assumed not to return. The rate includes the wait for a molecule, so it can't exceed the collisions, and methods that all reach that limit may still differ on the barrier. Tunnelling, other conformers and a weakly bound molecule's free gliding are left out, so the spread isn't the whole error. These are single steps on an ideal face, and not rates of growth.", "celsius": [150, 250, 350], "pressures_Pa": {"precursor": 10, "inhibitor": 100, "co-reactant": 100}}, "surfaces": {"TiN(100)": {"is": "bare TiN(100)", "work_function_eV": {"r²SCAN+rVV10": 2.79}}, "Si₃N₄": {"is": "amorphous Si₃N₄ with 4.3 NH₂ and 4.3 NH per nm²", "note": "This is one patch of 1.2 nm² of one glass, whose sites differ from each other and from other patches'. Its top has tetrahedra that share an edge, which may be unusually reactive.", "its_form_here": "These are the values of another form of the surface, 0.02 eV below the prepared one in r²SCAN+rVV10, to which it relaxed once a molecule was taken off.", "slab's_band_edges_from_the_vacuum_eV": {"r²SCAN+rVV10": {"highest_filled": -4.76, "lowest_empty": -0.85}, "HSE06-D3(BJ)": {"highest_filled": -5.39, "lowest_empty": -0.78}}}}, "precursor_on_the_clean_surfaces": {"TiN(100)": {"cell": "1.16 nm², 104 atoms before the gas, 3×3 k-points and 540 eV", "doubts": ["Some of these results are doubtful; see the notes after them."], "whole_molecule": {"held_by": "1 bond between its N and the face's Ti, 3 bonds between its O and the face's Ti and 1 bond between its Co and the face's Ti", "shortest_distances_Å": {"its N to the face's Ti": 1.87, "its O to the face's Ti": 1.91, "its Co to the face's Ti": 2.92}, "its_most_stretched_bond": "Co–N, by 23%", "bader_charge_of_the_bound_molecule_e": -1.91, "binding_energy_eV": {"r²SCAN+rVV10": -2.66, "rev-vdW-DF2": -1.92, "optB88-vdW": -2.23, "spread": "0.74 eV (28%)"}, "vibrations": "calculated", "desorption": {"log10_prefactor_per_second_at_250_C": 20.1, "log10_rate_constant_per_second": {"r²SCAN+rVV10": [-11.2, -5.2, -1.1], "rev-vdW-DF2": [-2.4, 1.9, 4.8], "optB88-vdW": [-6.1, -1.0, 2.3], "spread": [8.8, 7.1, 5.9]}}}, "fastest_reaction_by_r²SCAN+rVV10_at_250_C": {"equation": "Co(CO)₃(NO) → O* + C₃CoNO₃*", "doubts": ["Some of these results are doubtful; see the notes after them."], "sort": "scission of its N–O bond", "lengths_at_its_top_Å": {"N–O, parting": 1.9}, "bader_charge_of_the_gas's_atoms_at_its_end_e": -2.54, "reaction_energy_eV": {"rev-vdW-DF2": -2.59, "optB88-vdW": -3.04}, "vibrations": "calculated", "log10_prefactor_per_second_at_250_C": 14.0, "notes_on_the_results": {"doubts": ["Its reaction energy is that of a lower form of the product, to which no way was calculated."]}}, "other_reactions": [{"equation": "Co(CO)₃(NO) → Co(CO)₂(NO)* + CO*", "doubts": ["Some of these results are doubtful; see the notes after them."], "r²SCAN+rVV10": {"reaction_energy_eV": -2.22}, "notes_on_the_results": {"doubts": ["Its top is a constrained structure, and no saddle.", "At 250 °C its product mostly falls back.", "Its reaction energy is that of a lower form of the product, to which no way was calculated."]}}, {"equation": "Co(CO)₃(NO) → Co(CO)₃* + NO*", "doubts": ["Some of these results are doubtful; see the notes after them."], "r²SCAN+rVV10": {"reaction_energy_eV": -2.93}, "notes_on_the_results": {"doubts": ["Its saddle is very loose, or another motion's.", "Its reaction energy is that of a lower form of the product, to which no way was calculated."]}}], "notes_on_the_results": {"doubts": ["The bound molecule has a bond far longer than in the gas (Co–N, by 23%), so it's only loosely called whole.", "The program warned of the electronic state or energy of the bound molecule (density in vacuum)."]}}, "Si₃N₄": {"cell": "1.16 nm², 105 atoms before the gas, 1×1 k-points and 540 eV", "whole_molecule": {"held_by": "no bond or hydrogen bond, going by distances", "shortest_distances_Å": {"its O to the face's H": 2.46}, "bader_charge_of_the_bound_molecule_e": -0.03, "binding_energy_eV": {"r²SCAN+rVV10": -0.54, "rev-vdW-DF2": -0.42, "optB88-vdW": -0.61, "HSE06-D3(BJ)": -0.6, "ωB97M-V": -0.59, "spread": "0.19 eV (35%)"}, "vibrations": "calculated", "desorption": {"log10_prefactor_per_second_at_250_C": 16.8, "log10_rate_constant_per_second": {"r²SCAN+rVV10": [11.7, 12.7, "at once"], "rev-vdW-DF2": ["at once", "at once", "at once"], "optB88-vdW": [10.9, 12.0, 12.8], "HSE06-D3(BJ)": [11.0, 12.1, 12.9], "ωB97M-V": [11.1, 12.2, 13.0]}}}, "fastest_reaction_by_r²SCAN+rVV10_at_250_C": {"equation": "Co(CO)₃(NO) → Co(CO)₂(NO)* + CO", "sort": "loss of its CO to the gas", "lengths_at_its_top_Å": {"Co–C, parting": 2.47, "Co–N, forming": 2.23}, "reaction_energy_with_the_by_product_in_the_gas_eV": {"r²SCAN+rVV10": 0.29, "rev-vdW-DF2": 0.33, "optB88-vdW": 0.17, "HSE06-D3(BJ)": 0.03, "ωB97M-V": -0.08, "spread": "0.41 eV (141%)"}, "desorption_barrier_of_the_by_product_eV": {"r²SCAN+rVV10": 0.23, "rev-vdW-DF2": 0.19, "optB88-vdW": 0.27, "HSE06-D3(BJ)": 0.24, "ωB97M-V": 0.23, "spread": "0.08 eV (35%)"}, "vibrations": "calculated", "log10_prefactor_per_second_at_250_C": 12.8}}}, "inhibitor_on_the_clean_surfaces": {"TiN(100)": {"cell": "1.16 nm², 104 atoms before the gas, 3×3 k-points and 510 eV", "whole_molecule": {"held_by": "1 bond between its N and the face's Ti", "shortest_distances_Å": {"its N to the face's Ti": 2.37}, "bader_charge_of_the_bound_molecule_e": -0.05, "binding_energy_eV": {"r²SCAN+rVV10": -1.35, "rev-vdW-DF2": -1.16, "optB88-vdW": -1.31, "spread": "0.19 eV (14%)"}, "vibrations": "calculated", "desorption": {"log10_prefactor_per_second_at_250_C": 17.6, "log10_rate_constant_per_second": {"r²SCAN+rVV10": [2.8, 5.7, 7.6], "rev-vdW-DF2": [5.0, 7.5, 9.1], "optB88-vdW": [3.2, 6.0, 7.9], "spread": [2.2, 1.8, 1.5]}}}, "fastest_reaction_by_r²SCAN+rVV10_at_250_C": {"equation": "aniline → NHPh* + H*, by N–H scission, with the H going to the face's N", "doubts": ["Some of these results are doubtful; see the notes after them."], "sort": "scission of its N–H bond at the face's N", "lengths_at_its_top_Å": {"N–H, parting": 1.37, "H–N, forming": 1.25}, "bader_charge_of_the_gas's_atoms_at_its_end_e": -0.31, "vibrations": "calculated and estimated", "log10_prefactor_per_second_at_250_C": 12.7, "notes_on_the_results": {"doubts": ["By r²SCAN+rVV10 at 250 °C its H could return within a second, so its rate holds only if that H is carried off."]}}, "other_reactions": [{"equation": "aniline → C₆H₆N* + H*, by C–H scission, on the face's metal atoms", "doubts": ["Some of these results are doubtful; see the notes after them."], "notes_on_the_results": {"doubts": ["Its reaction energy is that of a lower form of the product, to which no way was calculated."]}}, {"equation": "aniline → C₆H₆N* + H*, by C–H scission, with the H going to the face's N", "notes_on_the_results": {"doubts": ["At 250 °C its product mostly falls back."]}}]}, "Si₃N₄": {"cell": "1.16 nm², 105 atoms before the gas, 1×1 k-points and 510 eV", "whole_molecule": {"held_by": "1 hydrogen bond between its H and the face's N", "shortest_distances_Å": {"its H to the face's N": 2.11}, "bader_charge_of_the_bound_molecule_e": -0.02, "binding_energy_eV": {"r²SCAN+rVV10": -0.89, "rev-vdW-DF2": -0.82, "optB88-vdW": -0.97, "HSE06-D3(BJ)": -0.98, "ωB97M-V": -0.91, "spread": "0.16 eV (18%)"}, "vibrations": "calculated", "desorption": {"log10_prefactor_per_second_at_250_C": 17.1, "log10_rate_constant_per_second": {"r²SCAN+rVV10": [7.8, 9.6, 10.8], "rev-vdW-DF2": [8.7, 10.3, 11.4], "optB88-vdW": [6.8, 8.8, 10.1], "HSE06-D3(BJ)": [6.8, 8.8, 10.1], "ωB97M-V": [7.6, 9.4, 10.7], "spread": [1.9, 1.5, 1.3]}}}, "fastest_reaction_by_r²SCAN+rVV10_at_250_C": {"equation": "aniline → NHPh* + H*, by N–H scission, opening one of the face's Si–N bonds", "sort": "scission of its N–H bond", "lengths_at_its_top_Å": {"N–H, parting": 1.36, "N–Si, parting": 1.89, "H–N, forming": 1.26, "N–Si, forming": 2.05}, "bader_charge_of_the_gas's_atoms_at_its_end_e": -0.46, "vibrations": "calculated", "log10_prefactor_per_second_at_250_C": 11.9}, "other_reactions": [{"equation": "NH₂* + aniline → NHPh* + NH₃", "r²SCAN+rVV10": {"reaction_energy_with_the_by_product_in_the_gas_eV": -0.27}}]}}, "inhibitor_layers": {"TiN(100)": {"form": "a layer of C₆H₆N from aniline, held by N–Ti bonds (aniline → C₆H₆N* + ½ H₂)", "doubts": ["Some of these results are doubtful; see the notes after them."], "molecules_in_the_cell": 8, "height_Å": 6.5, "bonds_to_the_face": {"N–Ti": {"for_each_molecule": 1.0, "mean_Å": 1.97}}, "share_of_the_face_hidden_from_above": 0.92, "widest_opening_from_above_Å": 0.9, "widest_opening_with_one_missing_Å": 2.0, "energy_of_adding_the_first_eV": {"r²SCAN+rVV10": -1.27, "rev-vdW-DF2": -0.99, "optB88-vdW": -1.19, "spread": "0.28 eV (22%)"}, "loss_by_H₂": {"equation": "C₆H₆N* + H₂ → aniline + H*", "note": "In r²SCAN+rVV10 its top is crossed far faster than this, and the rate is set by the escape of what leaves.", "reaction_energy_with_the_by_product_adsorbed_eV": {"r²SCAN+rVV10": -0.02, "rev-vdW-DF2": 0.06, "optB88-vdW": 0.09, "spread": "0.11 eV"}, "reaction_energy_with_the_by_product_in_the_gas_eV": {"r²SCAN+rVV10": 1.66, "rev-vdW-DF2": 1.6, "optB88-vdW": 1.86, "spread": "0.26 eV (16%)"}, "vibrations": "calculated", "log10_rate_per_molecule_per_second": {"r²SCAN+rVV10": [-11.3, -7.4, -4.8], "rev-vdW-DF2": [-10.7, -6.9], "optB88-vdW": [-13.8, -9.4, -6.5]}}, "notes_on_the_results": {"doubts": ["The program warned of the cell with 4 molecules (density in vacuum).", "The program warned of the cell with 5 molecules (density in vacuum).", "The program warned of the cell with 6 molecules (density in vacuum).", "The program warned of the cell with 7 molecules (density in vacuum).", "The program warned of the cell with 8 molecules (density in vacuum).", "The program warned of the cell with 9 molecules (density in vacuum).", "The program warned of the layer with a hole (density in vacuum)."]}}, "Si₃N₄": {"no_layer": "No layer was built, since by r²SCAN+rVV10 the whole molecule leaves within a second even at 100 °C, and no reaction that was found would leave a lasting product within an hour at 1 kPa and up to 400 °C."}}, "precursor_on_a_full_layer": {"TiN(100)": {"cell": "1.78 nm², with 264 atoms in the slab and its layer, 2×2 k-points and a cutoff of 540 eV", "not_searched": ["The clean face's reaction Co(CO)₃(NO) → Co(CO)₂(NO)* + CO* wasn't searched here."], "whole_molecule": {"held_by": "no bond or hydrogen bond, going by distances", "shortest_distances_Å": {"its O to an inhibitor's H": 2.58}, "height_of_its_Co_above_the_undisturbed_layer's_highest_heavy_atom_Å": 3.7, "bader_charge_of_the_bound_molecule_e": -0.02, "binding_energy_eV": {"r²SCAN+rVV10": -0.31, "rev-vdW-DF2": -0.24, "optB88-vdW": -0.39, "spread": "0.15 eV (48%)"}, "vibrations": "estimated", "desorption": {"log10_rate_constant_per_second": {"r²SCAN+rVV10": ["at once", "at once", "at once"], "rev-vdW-DF2": ["at once", "at once", "at once"], "optB88-vdW": ["at once", "at once", "at once"]}}}, "fastest_reaction_by_r²SCAN+rVV10_at_250_C": {"equation": "Co(CO)₃(NO) → O* + C₃CoNO₃*", "sort": "scission of its N–O bond", "lengths_at_its_top_Å": {"N–O, parting": 1.77}, "reaction_energy_eV": {"r²SCAN+rVV10": -0.38, "rev-vdW-DF2": 0.64, "optB88-vdW": 0.01, "spread": "1.02 eV (268%)"}, "vibrations": "from the clean face and estimated", "log10_prefactor_per_second_at_250_C": 10.6}, "other_reactions": [{"equation": "Co(CO)₃(NO) → Co(CO)₃* + NO*", "doubts": ["Its way in between the inhibitors wasn't followed all the way from the gas, and may have a higher point.", "Some of these results are doubtful; see the notes after them."], "r²SCAN+rVV10": {"reaction_energy_eV": 1.48}, "notes_on_the_results": {"doubts": ["At 250 °C its product mostly falls back.", "Its saddle wasn't followed down to the reactants and the products.", "Its saddle comes from an annealed start. The first start gave only a constrained structure, which lay at about its product's level or under it. A lower saddle may exist."]}}, {"equation": "[C₆H₆N]* + Co(CO)₃(NO) → [C₆H₆N]Co(CO)₂(NO)* + CO, where the inhibitor's group is in square brackets", "doubts": ["Its by-product was started where a simple model of dispersion holds it well, so it may bind more strongly elsewhere on the surface."], "r²SCAN+rVV10": {"reaction_energy_with_the_by_product_in_the_gas_eV": 2.13}, "notes_on_the_results": {"doubts": ["It rises to its products, with no saddle."]}}]}}, "precursor_on_a_layer_with_one_molecule_missing": {"TiN(100)": {"cell": "1.78 nm², with 251 atoms in the slab and its layer, 2×2 k-points and a cutoff of 540 eV", "doubts": ["Some of these results are doubtful; see the notes after them."], "not_searched": ["No further reaction was searched, since in the learned potential the precursor reacts freely with the face itself."], "whole_molecule": {"held_by": "no bond or hydrogen bond, going by distances", "shortest_distances_Å": {"its C to an inhibitor's H": 2.46}, "height_of_its_Co_above_the_undisturbed_layer's_highest_heavy_atom_Å": 0.9, "bader_charge_of_the_bound_molecule_e": -0.03, "binding_energy_eV": {"r²SCAN+rVV10": -0.53, "rev-vdW-DF2": -0.36, "optB88-vdW": -0.6, "spread": "0.24 eV (45%)"}, "vibrations": "estimated", "desorption": {"log10_prefactor_per_second_at_250_C": 16.8, "log10_rate_constant_per_second": {"r²SCAN+rVV10": [11.7, 12.7, "at once"], "rev-vdW-DF2": ["at once", "at once", "at once"], "optB88-vdW": [11.0, 12.1, 12.8]}}}, "notes_on_the_results": {"doubts": ["The whole precursor also has a lower state between the inhibitors. In r²SCAN+rVV10 it lies at -1.49 eV from the gas, and a held structure on that way in at -0.29. The rates don't wait in it, and so may be too high where it's cool."]}}}, "comparison": {"about": "These are calculated steps on ideal slabs, and no forecast of whether or where a film grows, even where the methods agree. A rule that we built on such steps called 22 of 50 published cases of selective deposition rightly (44%), where always saying “no selectivity” gets 25. What follows comes from the same states as the rates above. The precursor's uptake is how often an empty site gains it for at least a second. Where the bound molecule stays that long, every collision is assumed to count, less any that a calculated saddle before that state turns back. Otherwise it's the collisions times the chance of its likeliest reaction that leaves its central atom there. It has a range where a product can fall back or carry that atom off, or where the whole molecule, if it ignored its neighbours, would fill most sites but leaves within a second, as the further step that uses that state up takes a second or no time. Where r²SCAN+rVV10 has a by-product leave within that second, its calculated exit is the further step, and gives no range. By our own criterion the inhibitor stays where a lone molecule takes the layer's form within 100 s at 100 Pa, and then can't return to the gas within a second. A form that loses an H to a metal, or an acidic one to a bare metallic nitride's N or a metal's adsorbed O (whose hop to the metal is assumed), stays instead unless it's over 0.2 eV uphill in free energy, with that H adsorbed or gone as H₂ at 0.1 Pa, and always where we lack the H's energy. The layer is then taken to be complete, unless heat removes one of its molecules, or takes one over the top of a scission on a metal (other than a β hydrogen's), within a second, which may only thin it, and the precursor then has no rate. Nor has it where a form that wouldn't last crosses such a top, or loses one of two fragments other than H, sooner than it returns to the gas. Otherwise, where no form stays the surface is taken to be clean, though a few molecules may still break there, and where only another form does, whose layer wasn't calculated, the precursor has no rate. A layer is full by our own cut-off on what a further molecule gains, and a missing molecule's site is as it was before the inhibitor came. Further bonds, cross-links and reactions of a molecule's leftover ligands are left out, and only a few sorts of loss were searched. A form that has given off a by-product is assumed not to return, though on a hydroxylated oxide it might, by taking a neighbouring OH's proton.", "the_inhibitor's_fate": {"TiN(100)": {"note": "These leave out its decomposition, which has no calculated rate.", "r²SCAN+rVV10": ["stays unless it decomposes", "stays unless it decomposes", "stays unless it decomposes"], "rev-vdW-DF2": ["stays unless it decomposes", "stays unless it decomposes", "stays unless it decomposes"], "optB88-vdW": ["stays unless it decomposes", "stays unless it decomposes", "stays unless it decomposes"]}, "Si₃N₄": {"r²SCAN+rVV10": ["reacts too slowly to stay", "reacts too slowly to stay", "reacts too slowly to stay"], "rev-vdW-DF2": ["reacts too slowly to stay", "reacts too slowly to stay", "reacts too slowly to stay"], "optB88-vdW": ["reacts too slowly to stay", "reacts too slowly to stay", "reacts too slowly to stay"], "HSE06-D3(BJ)": ["reacts too slowly to stay", "reacts too slowly to stay", "reacts too slowly to stay"], "ωB97M-V": ["reacts too slowly to stay", "reacts too slowly to stay", "reacts too slowly to stay"]}}, "log10_of_the_precursor's_uptake_on_TiN(100)_over_that_on_Si₃N₄": {"without the inhibitor": {"r²SCAN+rVV10": [11.8, 10.4, 9.3], "rev-vdW-DF2": [12.4, 10.8, 9.7], "optB88-vdW": [9.7, 8.6, 7.9], "spread": [2.7, 2.2, 1.8]}}, "at_250_C": {"the inhibitor": "By r²SCAN+rVV10, on TiN(100) the inhibitor stays unless it decomposes, and on Si₃N₄ it reacts too slowly to stay. On TiN(100) the layer's form lasts only if the H that it loses is carried off. On TiN(100) no rate is given for the layer's loss by heat.", "without the inhibitor": "By r²SCAN+rVV10, on TiN(100) the precursor binds by 2.7 eV and stays, and is assumed to be taken up at every collision, which is an upper limit, as any barrier on its way in is left out. On TiN(100) its bound state already has a bond far longer than in the gas, and so is partly reacted. On Si₃N₄ the precursor is taken up by reacting (Co(CO)₃(NO) → Co(CO)₂(NO)* + CO), at about 10^-6 s⁻¹. Its calculated uptake is at least tenfold faster on TiN(100) by all 3 methods."}}, "run_times": {"about": "Measured hours of all the calculations that this pair draws on, most of which other records share. A card is a GPU.", "programs": ["dft", "dft", "PET-MAD-S 1.6.0", "dft-python", "simple-dftd3 1.7"], "r²SCAN+rVV10": {"core_hours": 2479.98}, "rev-vdW-DF2": {"core_hours": 203.31}, "optB88-vdW": {"core_hours": 229.48}, "HSE06-D3(BJ)": {"core_hours": 9.69, "card_hours": 0.05}, "ωB97M-V": {"core_hours": 32.49, "card_hours": 0.09}, "searches, and other runs": {"core_hours": 692.52, "card_hours": 0.22}}}